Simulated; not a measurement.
{"formula": "GdCu", "space_group": "Pm-3m", "property": "surface energy and work function", "of": {"face": "(1 0 0)", "terminations": ["Gd, with Cu at 1.74 Å beneath it as cut", "Cu, with Gd at 1.74 Å beneath it as cut"]}, "method": {"name": "r²SCAN on a slab", "program": "dft", "known_error": "In our r²SCAN tests on four faces of Fe and Ni, work functions were 0.25 to 1.0 eV too low, and Fe's mean surface energy matched measurement; other magnets' are untested."}, "notes": ["The slab was started in the crystal's magnetic order, and no other was tried at the face.", "The surface stress is rough: in our test on one face of a metal, it went from 0.8 to 1.9 N/m with the mesh and the thickness.", "The moments are sizes, for each element's outermost atoms, however deep those lie. Each is within a sphere whose radius is about 0.4 of its atom's shortest bond, so a change in that bond at the face changes the value by that alone.", "The cut breaks 32.7 Gd–Cu (3.02 Å), 8.2 Cu–Cu (3.48 Å) and 8.2 Gd–Gd (3.48 Å) bonds per nm², for the two new faces together.", "The slab's two sides differ, so its energy and stress are their means, and any pair of numbers is in the order of the terminations.", "The slab is bare and stoichiometric. A learned potential (PET-OMat, with Tb for Gd) chose its cut and starting positions, from which r²SCAN relaxed it, with its middle held. A reconstruction may have been missed, and no other thickness was tried.", "The remaining notes are on the crystal's structure and ground state.", "A real form can lie above another if it is made at high pressure or temperature. DFT can also misrank two forms, as r²SCAN puts rutile above anatase, and hcp Co above bcc.", "r²SCAN can choose the wrong magnetic order in a metal."], "caution": "The crystal's structure or ground state is in some doubt; see the notes after the results.", "values": {"mean_surface_energy_J_per_m2": 1.45, "work_function_eV": [3.21, 4.35], "mean_tensile_surface_stress_averaged_over_directions_N_per_m": 0.5, "outer_atoms_move_out_from_slab_middle_A": [{"Gd": -0.11}, {"Cu": -0.21}], "moment_within_spheres_of_topmost_atoms_μB": [{"Gd": 7.18}, {"Gd": 7.14}], "their_moment_within_spheres_in_the_crystal_μB": [{"Gd": 7.19}, {"Gd": 7.19}]}, "structure": {"cell": {"a": 3.49}, "sites": [["Gd", "1a", 0, 0, 0], ["Cu", "1b", 0.5, 0.5, 0.5]], "relaxed_in": "r²SCAN", "starting_structure": "a measured one from the Crystallography Open Database", "slab": {"atoms": 12, "thickness_A": 10.4, "surface_cell": {"a": 4.94, "b": 4.94, "gamma": 90.0}}}, "ground_state": {"method": "r²SCAN", "program": "dft", "energy_above_hull_meV_per_atom": 22, "magnetic_order": "antiferromagnetic"}, "notes_on_the_results": {"notes": ["Another cut of this face gives 1.43 J/m².", "The remaining notes are on the crystal's structure and ground state.", "The crystal lies 22 meV per atom above another structure of this formula, one from our own calculations in space group Cmcm.", "In its magnetic order, a distortion strains the crystal by up to 0.3%, which is averaged out in the structure that is given."]}, "run_times": {"this_property": ["The learned potential PET-OMat, first guess at the structure, which DFT may not use (4 atoms): 11 s on 4 vCPUs (AMD EPYC).", "The learned potential PET-OMat, screening and relaxations of candidate slabs, 3 runs (at most 96 atoms): from 23 s (1 face) to 2.7 min (7 faces) on 16 vCPUs (AMD EPYC), summing to 4.0 min.", "r²SCAN relaxation in a fixed cell, 5 runs (spin-polarised, cell with vacuum): from 54 s (12 atoms, 64 k-points, 4 steps) to 4.0 min (24 atoms, 32 k-points, 5 steps) on 16 vCPUs, summing to 9.4 min.", "r²SCAN single point, 6 runs (spin-polarised): from 31 s (12 atoms, 176 k-points, cell with vacuum) to 7.2 min (24 atoms, 77 k-points, cell with vacuum) on 16 vCPUs, summing to 15 min.", "r²SCAN single point, 3 runs (4 atoms, spin-polarised): from 37 s (2,299 k-points) to 1.8 min (2,541 k-points) on 4 vCPUs (Intel Xeon), summing to 3.6 min.", "Together these used 7.8 vCPU-hours.", "These runs were for 5 cuts of its faces together."]}}